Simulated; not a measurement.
{"formula": "Ba2PtO3", "space_group": "Immm", "property": "electric field gradients and quadrupole couplings", "method": {"name": "r²SCAN", "program": "dft", "known_error": "In our tests on 74 crystals, 83 quadrupole couplings of various elements lay typically 10% from the measured ones, and within 25% four times in five, though small ones can be far off."}, "notes": ["The gradients are for atoms at rest. Vzz is the tensor's principal value of largest size. A coupling is the size of eQVzz/h, for the isotope's tabulated quadrupole moment Q (Stone, IAEA, INDC(NDS)-0833, 2021). A site's number counts its element's sites in the structure's order.", "Spin–orbit coupling is left out, which can move the gradients at and beside Pt. In our tests it moved some heavy elements' by next to nothing, and Bi's in Bi₂Se₃ by over half."], "caution": "The crystal's structure or ground state is in some doubt; see the notes after the results.", "values": {"sites": {"Ba": {"Vzz_1e21_V_per_m2": -5.52, "asymmetry": 0.04, "isotope": "137Ba", "quadrupole_coupling_size_MHz": 31.5, "highest_NQR_line_MHz": 15.7}, "Pt": {"Vzz_1e21_V_per_m2": null}, "O1": {"Vzz_1e21_V_per_m2": 17.6, "asymmetry": 0.2, "Vzz_axis": "along b (towards a neighbouring Pt)", "isotope": "17O", "quadrupole_coupling_size_MHz": 10.9, "highest_NQR_line_MHz": 3.25}, "O2": {"Vzz_1e21_V_per_m2": 10.3, "asymmetry": 0.14, "Vzz_axis": "along c (towards a neighbouring Pt)", "isotope": "17O", "quadrupole_coupling_size_MHz": 6.35, "highest_NQR_line_MHz": 1.9}}}, "structure": {"cell": {"a": 3.903, "b": 4.079, "c": 13.294}, "sites": [["Ba", "4i", 0, 0, 0.3548], ["Pt", "2a", 0, 0, 0], ["O", "2d", 0.5, 0, 0.5], ["O", "4i", 0, 0, 0.1554]], "relaxed_in": "r²SCAN", "starting_structure": "a calculated one, made by putting other elements into a structure from the Materials Project or the Crystallography Open Database and relaxing it with the learned potential PET-OMat"}, "ground_state": {"method": "r²SCAN", "program": "dft", "energy_above_hull_meV_per_atom": 0, "magnetic_order": "none"}, "notes_on_the_results": {"notes": ["In 10²¹ V/m², Vzz comes out as −14.9 (asymmetry 0.67) at Pt. That isn't given as a value, since it's what is left of large parts that cancel, on which our codes have disagreed.", "By Löwdin's projections, O1's p orbital along the axis of Vzz holds 1.41 electrons, and the two across it 1.79 each on average; O2's p orbital along the axis of Vzz holds 1.49 electrons, and the two across it 1.73 each on average. These counts move charge from anions to cations, so they compare only between sites with like neighbours, and to about 0.03 electron. In our tests such counts followed large changes of a gradient, but not always those of about 10%.", "The remaining notes are on the crystal's structure and ground state.", "In r²SCAN, a gap as narrow as this crystal's is often half the real one, or less."]}, "run_times": {"this_property": ["r²SCAN single point with electric field gradients (6 atoms, 392 k-points): 6 s on 4 vCPUs (AMD EPYC).", "r²SCAN single point (6 atoms, 392 k-points): 7 s on 4 vCPUs (AMD EPYC).", "Together these used 52 vCPU-seconds."]}}